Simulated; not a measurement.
{"formula": "MnSnI4", "space_group": "C2/m", "property": "Mössbauer parameters", "of": {"nucleus": "119Sn"}, "method": {"name": "r²SCAN+rVV10", "program": "dft", "known_error": "In our tests its isomer shifts missed 27 measured ones by 0.12 mm/s on average, and its splittings were typically a quarter off, and too large for tin(II)."}, "notes": ["The parameters are for atoms at rest. Velocities are for the γ ray of 23.87 keV. They are calculated without the U, on the structure and in the magnetic order that r²SCAN+U+rVV10 gave. The splitting has the sign of eQVzz, for the excited level's tabulated quadrupole moment Q of −132 mb (Stone, IAEA, INDC(NDS)-0833, 2021).", "The hyperfine field rests on the calculated magnetic order, leaves out its orbital and dipolar parts, and isn't given as a value. At Sb in Pd₂MnSb it was 15% too large (Phys. Rev. C 13, OSTI 7362589).", "The isomer shift is against CaSnO₃ or SnO₂, from the density at the nucleus by a straight line that is fitted to the measured shifts of 27 sites. How well it ranks similar crystals hasn't been tested.", "Spin–orbit coupling is left out, which can move the gradients at and beside Sn and I. In our tests it moved some heavy elements' by next to nothing, and Bi's in Bi₂Se₃ by over half.", "The gradients are those of the magnetic state, whose order, uneven filling of the orbitals or slight distortion can give a site a gradient or an asymmetry that the structure's symmetry forbids.", "The remaining notes are on the crystal's structure and ground state.", "In our tests on five chlorides and bromides, the gap in r²SCAN with a U was up to 1.5 eV too narrow.", "With spin–orbit coupling a gap in r²SCAN+U+rVV10 is usually too narrow, so it needn't be nearer the real one than the gap without.", "r²SCAN+U+rVV10 can choose the wrong magnetic order, or give one to a crystal that really has none."], "structure": {"cell": {"a": 15.634, "b": 4.283, "c": 7.627, "beta": 117.96}, "sites": [["Mn", "2a", 0, 0, 0], ["Sn", "2d", 0, 0.5, 0.5], ["I", "4i", 0.1283, 0, 0.8179], ["I", "4i", 0.3772, 0, 0.7316]], "relaxed_in": "r²SCAN+U+rVV10 (U = 1.7 eV on Mn)", "starting_structure": "a calculated one, made by putting other elements into a structure from the Materials Project or the Crystallography Open Database and relaxing it with the learned potential PET-OMat"}, "values": {"sites": {"Sn": {"isomer_shift_mm_per_s": 4.05, "quadrupole_splitting_mm_per_s": -0.12, "Vzz_1e21_V_per_m2": 1.34, "asymmetry": 0.61, "Vzz_axis": "at 66° to its shortest bond (to I)", "contact_hyperfine_field_T": null}}}, "ground_state": {"method": "r²SCAN+U+rVV10", "program": "dft", "energy_above_hull_meV_per_atom": 16, "magnetic_order": "antiferromagnetic"}, "notes_on_the_results": {"notes": ["At Sn the calculation gives a contact hyperfine field of zero.", "By Löwdin's projections, Sn's valence shell holds 1.98 s and 1.71 p electrons, of which the p orbital along the axis of Vzz holds 0.55 electrons, and the two across it 0.58 each on average. These counts move charge from anions to cations, so they compare only between sites with like neighbours, and to about 0.03 electron. In our tests an imbalance of under 0.2 electron followed the gradient poorly. In a few test crystals an s electron was worth about +3.6 mm/s of shift, and a p electron −0.4."]}, "run_times": {"this_property": ["r²SCAN+rVV10 single point, 2 runs (12 atoms, spin-polarised): 11 s (36 k-points) and 11 s (108 k-points) on 16 vCPUs (Intel Xeon).", "r²SCAN+rVV10 single point with electric field gradients (12 atoms, 108 k-points, spin-polarised): 38 s on 16 vCPUs (Intel Xeon).", "r²SCAN+rVV10 single point (12 atoms, 108 k-points, spin-polarised): 46 s on 16 vCPUs (Intel Xeon).", "Together these used 28 vCPU-minutes."]}}